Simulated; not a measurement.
{"fragment": "SiBr2", "formula": "SiBr2", "face": "Mo(321)", "about": "Part of a network of reactions for the thermal atomic layer deposition of Mo on itself. The slab was cut from the crystal at rev-vdW-DF2's lattice (a = 3.149 Å), and is 8.2 Å thick, with its lowest 45% of atoms held. It has narrow (110) terraces, between close-packed steps. In rev-vdW-DF2's tests of this slab with Cl, CO and an adatom, a finer k-mesh than the energies' moved an energy of adsorption by up to 0.02 eV (0.9%), a wider cell (where the site was the same) by 0.010 eV (0.5%), and more held layers by 0.007 eV (0.4%), where the percentages are of those energies' mean size.", "method": "Plane-wave PAW DFT. rev-vdW-DF2 made the structures and vibrations, from starts that learned potentials proposed, and r²SCAN+rVV10, optB88-vdW and RPBE are single points on those structures. optB88-vdW is close kin to rev-vdW-DF2, so their agreement shows little, and RPBE has no dispersion, so it binds large fragments too weakly. A star marks what is adsorbed. Each fragment is alone in its cell on a clean face, where a film that grows is crowded and rough. Energies are electronic, with no zero-point energy unless they say so. The slab is Mo66, with its lowest 30 atoms held, in a cell of 1.11 nm² by 22.5 Å, with a dipole correction. Its k-mesh is 2×2 shifted for structures and 3×3 for energies, which are extrapolated from a Gaussian smearing of 0.2 eV. Each energy had a search for lower electronic states. rev-vdW-DF2's also tested for a magnet, and the other methods have spin only where it found one. Free molecules and solids were relaxed in rev-vdW-DF2 too, in cells and meshes of their own, and each method has one cutoff for them and the slab. Atoms count as bonded within 1.22 times the sum of their covalent radii plus 0.1 Å, and hollows of different stacking aren't told apart. Wavenumbers are with the slab held still, so by the reduced mass the stretch of a bond to one of its atoms is too low, by up to about half where that atom is much the lighter.", "search": "The learned potential PET-MAD relaxed 112 starts, which were made by docking it at random sites. Another learned potential relaxed 144 more starts. DFT relaxed 2 of the proposed structures.", "known_errors": ["Against 9 binding energies of H, O and small molecules on Ru, Rh and Ir, derived from measurements, the mean absolute error was 0.33 eV (29% of the mean size) in rev-vdW-DF2, 0.49 (43%) in r²SCAN+rVV10, 0.33 (29%) in optB88-vdW and 0.29 (25%) in RPBE. In rev-vdW-DF2, all of them were too strong. RPBE's error is mostly that of NH₃ and two alkanes, which it binds too weakly or not at all. In rev-vdW-DF2, 7 differences between them of over 0.2 eV (0.61 on average) were 25% off, and 100% had the right sign. So rev-vdW-DF2 missed our pass mark (0.2 eV and 25%, with differences under 50% off and 85% right in sign). Trends between faces are barely tested. No measured case had a halogen, a precursor or a large ligand, or was on Mo or a compound.", "A random 75 early fragments were searched again, about three times as hard and from another seed. In rev-vdW-DF2 that found a state over 0.1 eV lower (3% of a mean formation energy) in 6 of them, by at most 0.8 eV. The larger ones among them had had about 50 to 65 starts on PET-MAD, where later ones have 112."], "first_starts_that_became_something_else_on_PET-MAD": {"2 Br* + Si*": 96, "SiBr* + Br*": 16}, "outcome": "No minimum was found in which it stays whole. In rev-vdW-DF2 the lowest of its starts relaxed to 2 Br* + Si*.", "run_times": ["a search for a fragment's poses with the learned potential PET-MAD (69 atoms): 212 s on 16 vCPUs (AMD EPYC).", "relaxations with a learned potential, and not DFT (69 atoms): 35 s on one shared H100.", "rev-vdW-DF2 relaxation of a slab, 3 runs (66 to 69 atoms): 29 to 118 s each on 16 vCPUs (AMD EPYC).", "rev-vdW-DF2 single point on a slab, with a search for lower electronic states, 2 runs (66 atoms): 15 to 253 s each on 16 vCPUs (AMD EPYC).", "r²SCAN+rVV10 single point on a slab, with a search for lower electronic states (66 atoms): 109 s on 16 vCPUs (AMD EPYC).", "optB88-vdW single point on a slab, with a search for lower electronic states (66 atoms): 31 s on 16 vCPUs (AMD EPYC).", "RPBE single point on a slab, with a search for lower electronic states (66 atoms): 29 s on 16 vCPUs (AMD EPYC)."]}